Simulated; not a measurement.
{"step": "CHCN* → CH* + CN*", "face": "HfN(100)", "about": "Part of a network of reactions for the thermal atomic layer deposition of HfN on itself. The slab was cut from the crystal at rev-vdW-DF2's lattice (a = 4.529 Å), and is 6.9 Å thick, with its lowest 50% of atoms held and Hf and N outermost. In rev-vdW-DF2 it had the lowest surface energy of 6 endings with the film's own formula, of 6 low-index faces that aren't polar, each in its smallest cell. In rev-vdW-DF2's tests of this slab with Cl, CO and an adatom, a finer k-mesh than the energies' moved an energy of adsorption by up to 0.02 eV (1.1%), a wider cell (where the site was the same) by 0.01 eV (0.6%), and more held layers by 0.07 eV (3.0%), where the percentages are of those energies' mean size. Its low work function can bring the program's warning of density in the vacuum, but 7.5 Å more vacuum moved the energies of NH₃, NH₂ and Br by at most 0.001 eV (0.1% of their binding). Vibrations are taken on a rigid slab, so by the reduced mass the stretch of a bond to one of its N, other than H's, can be a quarter or more too low.", "method": "Plane-wave PAW DFT in our DFT code. rev-vdW-DF2 made the structures and vibrations, from starts that learned potentials proposed, and r²SCAN+rVV10, optB88-vdW and RPBE are single points on those structures. optB88-vdW is close kin to rev-vdW-DF2, so their agreement shows little, and RPBE has no dispersion, so it binds large fragments too weakly. A star marks what is adsorbed. Each fragment is alone in its cell on a clean face, where a film that grows is crowded and rough. Energies are electronic, with no zero-point energy unless they say so. The slab is Hf40N40, with its lowest 40 atoms held, in a cell of 1.03 nm² by 22.5 Å, with a dipole correction. Its k-mesh is 2×2 shifted for structures and 3×3 for energies, which are extrapolated from a Gaussian smearing of 0.2 eV. Each energy had a search for lower electronic states. rev-vdW-DF2's also tested for a magnet, and the other methods have spin only where it found one. Wavenumbers are with the slab held still, so by the reduced mass the stretch of a bond to one of its atoms is too low, by up to about half where that atom is much the lighter. Reactants and products are each at their lowest found, and apart, from runs that aren't among those timed here. Atoms count as bonded within 1.22 times the sum of their covalent radii plus 0.1 Å, and hollows of different stacking aren't told apart.", "search": "The learned potential PET-MAD began 18 scans and 40 guesses with the bonds half made, and refined the lowest, which it also tried at 24 other places. Another learned potential climbed from 32 copies of the lowest tops. DFT tried 4 of the lowest paths, and a lower one may exist. Moves between sites and conformers are taken to be faster than the step. One calculator jumped between all these structures, which is the likely cause of any warning on its trajectory's energy.", "known_errors": ["Against 15 barriers of small molecules on Ru, Rh, Ir and NiAl, derived from measurements (three are those of functionals that match molecular beams, one of them RPBE), the mean absolute error was 0.41 eV (46% of the mean size) in rev-vdW-DF2, 0.50 (55%) in r²SCAN+rVV10, 0.35 (39%) in optB88-vdW and 0.16 (18%) in RPBE. On average rev-vdW-DF2 put the 7 from the gas 0.56 eV (77%) too low, the 5 splittings on the surface 0.29 eV (31%) too low and the 3 recombinations 0.28 eV (22%) too high. In rev-vdW-DF2, 29 differences between them of over 0.2 eV (0.87 on average) were 58% off, and 86% had the right sign. So rev-vdW-DF2 missed our pass mark (0.2 eV and 25%, with differences under 50% off and 85% right in sign). RPBE met it. Trends between faces are barely tested. No measured case had a halogen, a precursor or a large ligand, or was on Mo or a silicide.", "A random 162 steps were searched again on PET-MAD alone, about three times as hard and from another seed. In rev-vdW-DF2 its top was over 0.1 eV lower (about 14% of a typical barrier) in 24, and that much higher in 11. Only 10 of the lower ones were converged saddles that lead to the products, and those were at most 0.5 eV lower.", "As a test of the program alone, VASP made r²SCAN+rVV10 single points on the same structures for 1099 steps of smaller fragments without spin. Its barriers differed from our DFT code's by a mean 0.004 eV (0.6% of their mean size), and by at most 0.03."], "outcome": "The top is a saddle that was converged on DFT's forces, with a negative curvature along its mode. DFT relaxations from its two sides gave the structures before and after it. Those could stop at 0.05 eV/Å, so either may be a shelf and no true minimum.", "top_above_the_reactants_eV": {"rev-vdW-DF2": 2.53, "r²SCAN+rVV10": 2.55, "optB88-vdW": 2.46, "RPBE": 2.59, "range": "0.13 eV, 5% of their mean size (0.09 eV without RPBE)"}, "reaction_energy_eV": {"rev-vdW-DF2": 1.28, "r²SCAN+rVV10": 1.32, "optB88-vdW": 1.33, "RPBE": 1.48, "range": "0.20 eV, 15% of their mean size (0.05 eV without RPBE)", "signs": "agree"}, "rates": {"about": "By transition-state theory, at kT/h over the highest in free energy of the top and the two sides, with no tunnelling, diffusion or count of equivalent paths. Where two fragments meet, a constant is per site, and is to be multiplied by both coverages. The adsorbate's atoms vibrate harmonically on a rigid slab, with imaginary modes and those under 50 cm⁻¹ raised to that, which understates the entropy of what is loosely bound.", "°C": [200, 300, 400], "forward": {"rev-vdW-DF2_zero_point_change_to_the_top_eV": -0.1, "rev-vdW-DF2_prefactor_over_the_top_at_300_°C_per_s": "6.4e+12", "log10_rate_constant_per_s": {"rev-vdW-DF2": [-13.2, -8.6, -5.3], "r²SCAN+rVV10": [-13.4, -8.8, -5.5], "optB88-vdW": [-12.4, -7.9, -4.8], "RPBE": [-13.9, -9.1, -5.8], "range": [1.5, 1.2, 1.0], "range_without_RPBE": [1.0, 0.9, 0.7]}}, "backward": {"rev-vdW-DF2_zero_point_change_to_the_top_eV": -0.05, "rev-vdW-DF2_prefactor_over_the_top_at_300_°C_per_s": "6.6e+12", "log10_rate_constant_per_s": {"rev-vdW-DF2": [0.0, 2.3, 3.9], "r²SCAN+rVV10": [0.1, 2.4, 4.0], "optB88-vdW": [1.3, 3.3, 4.8], "RPBE": [1.4, 3.4, 4.9], "range": [1.4, 1.1, 1.0], "range_without_RPBE": [1.3, 1.0, 0.9]}}}, "in_rev-vdW-DF2": {"apart": {"CHCN*": "C to 1 Hf; C to 2 Hf; N to 1 Hf", "CH*": "C to 2 Hf and 1 N", "CN*": "C to 2 Hf; N to 1 Hf"}, "along_the_path": {"before": {"eV_against_the_top_on_the_structures_mesh": -2.27, "parting_C1–C3_Å": 1.36, "bonded": "C to 2 Hf; C to 1 Hf; N to 1 Hf"}, "top": {"eV_against_the_top_on_the_structures_mesh": 0.0, "parting_C1–C3_Å": 2.16, "bonded": "C to 2 Hf (×2); N to 1 Hf"}, "after": {"eV_against_the_top_on_the_structures_mesh": -0.12, "parting_C1–C3_Å": 2.7, "bonded": "C to 2 Hf (×2); N to 1 Hf"}}, "at_the_top": {"bonds_to_the_slab_Å": {"C1–Hf(s)": [2.1, 2.47], "C3–Hf(s)": [2.26, 2.48], "N4–Hf(s)": [2.25]}, "own_bonds_Å": {"C1–H2": 1.1, "C3–N4": 1.21}, "bader_charge_e": -1.79, "bader_charges_e": {"C1": -0.91, "H2": 0.01, "C3": 0.49, "N4": -1.37}, "work_function_eV": {"clean": 2.87, "with_it": 3.85}, "d_band_centre_of_the_bonded_atoms_when_clean_eV": 1.44, "largest_move_of_a_slab_atom_Å": 0.38, "wavenumbers_cm-1": "270i 177 199 259 309 345 400 485 577 766 1770 3005", "structure_Å": "C1 0.00 0.00 1.91; H2 -0.44 0.27 2.88; C3 -1.08 -1.87 1.90; N4 -0.74 -2.97 2.25; Hf(s) 1.16 0.43 0.22; Hf(s) -1.70 -0.51 0.19; Hf(s) -0.77 -3.52 0.07"}}, "run_times": ["a search for a fragment's poses with the learned potential PET-MAD (84 atoms): 443 s on 16 vCPUs (AMD EPYC).", "a search for a step's saddles with the learned potential PET-MAD (84 atoms): 1,074 s on 16 vCPUs (Intel Xeon).", "rev-vdW-DF2 search for a saddle and its ends in our DFT code, with the learned potential PET-MAD choosing the steps, 2 runs (84 atoms): 718 to 2,077 s each on 16 vCPUs (AMD EPYC, Intel Xeon).", "rev-vdW-DF2 relaxation of a slab in our DFT code (80 atoms): 41 s on 16 vCPUs (AMD EPYC).", "rev-vdW-DF2 single point on a slab in our DFT code, with a search for lower electronic states, 3 runs (80 to 84 atoms): 29 to 470 s each on 16 vCPUs (AMD EPYC, Intel Xeon).", "r²SCAN+rVV10 single point on a slab in our DFT code, with a search for lower electronic states, 2 runs (80 to 84 atoms): 200 to 399 s each on 16 vCPUs (AMD EPYC, Intel Xeon).", "optB88-vdW single point on a slab in our DFT code, with a search for lower electronic states, 2 runs (80 to 84 atoms): 87 to 164 s each on 16 vCPUs (Intel Xeon).", "RPBE single point on a slab in our DFT code, with a search for lower electronic states, 2 runs (80 to 84 atoms): 51 to 71 s each on 16 vCPUs (AMD EPYC, Intel Xeon).", "searches for saddles and their ends with a learned potential, and not DFT (84 atoms): 19 s on one shared H100.", "rev-vdW-DF2 force constants of an adsorbate by finite differences in our DFT code (84 atoms): 503 s on 16 vCPUs (AMD EPYC)."]}